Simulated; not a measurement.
{"formula": "K3B6O10Br", "space_group": "R3m", "property": "the gap and the moments in a hybrid functional", "method": {"name": "a hybrid functional, starting from the crystal as relaxed in r²SCAN", "program": "dft", "settings": {"hybrid": "r2SCANh"}, "run_in": "r²SCANh", "as_run": ["The DFT code calculated the crystal as relaxed in r²SCAN, with no atom moved, in r²SCANh, which has 10% exact exchange at every range, with the rest of exchange and correlation from r²SCAN."], "in_general": "Bands and any moments are made self-consistent in the hybrid from the ground state's magnetic order, with atoms held and without spin–orbit coupling. The less a crystal screens, the more exact exchange it needs. In our tests against 125 nonmagnetic solids' measured gaps, HSE06 was mostly nearer where PBE0 gave under 5 eV, which averaged 0.5 too wide. PBE0 was nearer above. Beyond 6.5 eV both fell short. The DFT code gives the levels and the moments, and our own scripts find the band edges among them."}, "notes": ["The DFT code calculated the crystal as relaxed in r²SCAN, with no atom moved, in r²SCANh, which has 10% exact exchange at every range, with the rest of exchange and correlation from r²SCAN."], "values": {"band_gap_by_r²SCANh_in_eV": 6.63}, "structure": {"cell": {"a": 10.114, "c": 8.859}, "sites": [["K", "9b", 0.1527, 0.8473, 0], ["B", "9b", 0.1501, 0.8499, 0.5538], ["B", "9b", 0.2461, 0.7539, 0.3359], ["O", "3a", 0, 0, 0.6624], ["O", "9b", 0.2222, 0.7778, 0.4928], ["O", "18c", 0.1002, 0.4328, 0.2572], ["Br", "3a", 0, 0, 0.2205]], "relaxed_in": "r²SCAN", "starting_structure": "a measured one from the Crystallography Open Database"}, "notes_on_the_results": {"notes": ["Band gap (r²SCANh): 6.63 eV, direct, at Γ. r²SCAN's own gap is 5.93 eV, and direct."]}, "run_times": {"this_calculation": ["r²SCANh single point with band energies (20 atoms, 3×3×3 k-mesh, bands at 3 k-points): 45 s on 16 vCPUs (AMD EPYC)."]}}